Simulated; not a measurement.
{"material": "Pd₃Pb on SiGe(110)", "family": "metallic compounds on silicon and germanium", "design": {"semiconductor": "SiGe", "face": "(110)", "contact": "Pd3Pb"}, "name": "Pd₃Pb on SiGe(110)", "semiconductor": "SiGe", "semiconductor_face": "(110)", "contact": "Pd3Pb", "contact_structure": "relaxed from COD 1538795", "contact_space_group": "Pm-3m", "spin": "none, so any magnetic order is left out", "terminating_element": null, "segregated_element": null, "method": "Periodic cells of alternating semiconductor and contact, each with two interfaces and its own orientation of the contact, which takes the strain. The learned potential PET-MAD chose each cell's endings and arrangement. Our DFT code then relaxed all but the semiconductor's middle in r²SCAN (PAW, 480 eV). A barrier joins r²SCAN's Fermi level to the bulk's HSE06 band edges through the electrostatic potential in that middle, with spin–orbit coupling in the valence edge. It and the interface energy are means of the cell's two interfaces. The interface energy is against the bulk semiconductor and the strained contact, whose strain energy is the learned potential's, at the chemical potentials given, which are in the middle of any range that is left free, and against the pure element for any added atoms. That with no reservoir has each cell at the potentials that favour it least, of those that the two crystals allow. A relaxation has settled once its forces are under 0.12 eV/Å and the next step promises under 0.03 eV, or once they are under 0.35 eV/Å and two steps have gained under 0.03 eV.", "check_against_measurements": {"summary": "This method failed its comparison with measurements on such contacts. Against published barriers of 12 compound contacts on Si and Ge, half of them sputtered nitrides and most with one reading, it was 0.30 eV off (root mean square). The difference between two contacts was 0.36 eV off, which is worse than the 0.26 eV of predicting none, and had the right sign in only 7 of 18 pairs that differ by 0.2 eV or more. Three of the nitrides, including the worst miss, had an amorphous layer at the interface, which the calculation lacks, but it fails without them too. SiGe and interface energies are unchecked. So these values are this method's, and aren't known to be a real contact's.", "properties": {}}, "notes": ["every interface is clean and at 0 K; the search lets the outer 3 to 4 Å of each crystal mix, which for a reactive metal can take up most or all of the contact, as that may be only 11 Å thick", "the search is short and can miss the lowest arrangement, and the barriers have no image lowering or band bending", "the k-mesh is shifted to leave out the zone's centre, so states at a band's very edge aren't sampled; a negative barrier means that the Fermi level lies in the band, and its size is rough", "VASP supplied the band edges' small steps from the k-mesh to the true extrema, and the spin–orbit shift", "SiGe is an ordered crystal, which stands for the alloy with equal parts"], "caution": "Some of these results are doubtful; see the notes after them.", "electron_barrier_eV": 0.75, "hole_barrier_eV": 0.28, "hse06_band_gap_eV": 1.03, "interface_energy_J_per_m2": -0.58, "interface_energy_with_no_reservoir_J_per_m2": -0.14, "values_are": "means over the cells", "cells_without_a_result": 0, "barrier_standard_error_eV": 0.1, "barrier_standard_error_is": "from the 0.14 eV by which such a contact's cells usually scatter", "chemical_potentials_against_the_elements_eV": {"Si": 0.01, "Ge": 0.01, "Pd": -0.21, "Pb": -0.67}, "cells": [{"contact_face": "(110)", "contact_strains_percent": [-3.7, -3.7], "area_angstrom2": 43.5, "formula": "Ge25Pb7Pd32Si28", "electron_barrier_eV": 0.73, "hole_barrier_eV": 0.31, "interface_energy_J_per_m2": -0.72, "rough_electron_barriers_at_the_semiconductors_upper_and_lower_faces_from_the_field_in_its_middle_eV": [0.83, 0.63], "depth_of_the_deepest_atom_whose_bonding_differs_from_the_bulks_angstrom": 4.0, "k_mesh": [4, 4, 1], "largest_force_eV_per_angstrom": 0.075, "relaxation_settled": true, "thickest_mixed_layer_angstrom": 6.7, "contact_atoms": 39, "contact_atoms_over_3.6_angstrom_from_the_semiconductors": 12, "structure_from_the_learned_potential": {"lattice_angstrom": [[3.921, 5.545, 0.0], [-3.921, 5.545, 0.0], [-0.726, -2.439, 39.821]], "species": ["Pd", "Pd", "Pd", "Si", "Pb", "Pd", "Pd", "Si", "Pd", "Pd", "Si", "Pd", "Si", "Pd", "Pd", "Ge", "Si", "Si", "Ge", "Ge", "Si", "Ge", "Ge", "Si", "Si", "Si", "Ge", "Ge", "Si", "Si", "Ge", "Ge", "Si", "Si", "Ge", "Ge", "Si", "Si", "Ge", "Ge", "Si", "Si", "Ge", "Ge", "Si", "Si", "Ge", "Ge", "Si", "Si", "Ge", "Ge", "Ge", "Si", "Si", "Ge", "Pd", "Ge", "Ge", "Pd", "Pd", "Si", "Pd", "Si", "Pd", "Pd", "Ge", "Ge", "Pd", "Pd", "Si", "Pd", "Si", "Pd", "Pb", "Pb", "Pd", "Pd", "Pd", "Pd", "Pb", "Pb", "Pd", "Pd", "Pd", "Pd", "Pd", "Pd", "Pb", "Pb", "Pd", "Pd"], "cartesian_positions_angstrom": [[2.696, 4.85, -16.041], [-1.194, 2.043, -16.066], [-1.236, 7.594, -15.979], [0.807, 6.398, -15.391], [-2.52, 5.365, -14.986], [0.13, 4.219, -14.997], [0.798, 8.322, -14.07], [2.369, 3.449, -14.0], [0.327, 2.016, -13.372], [1.876, 5.782, -13.345], [2.093, 7.932, -12.054], [-0.629, 4.415, -12.126], [-2.393, 6.09, -12.064], [0.051, 9.832, -11.928], [-0.234, 7.109, -11.601], [1.626, 3.417, -11.405], [0.017, 11.052, -9.913], [0.055, 5.345, -9.94], [1.97, 6.881, -9.831], [-1.909, 6.897, -9.602], [1.941, 8.276, -7.885], [0.04, 9.726, -7.88], [-0.028, 4.123, -7.858], [1.982, 2.836, -7.766], [-3.912, 5.543, -5.896], [-0.003, 5.533, -5.902], [-1.951, 6.929, -5.859], [1.961, 6.924, -5.894], [-1.96, 8.317, -3.921], [-1.96, 2.772, -3.921], [0.0, 9.703, -3.921], [0.0, 4.158, -3.921], [0.0, 0.0, -1.96], [0.0, 5.545, -1.96], [-1.96, 6.931, -1.96], [1.96, 6.931, -1.96], [-1.96, 8.317, 0.0], [-1.96, 2.772, 0.0], [0.0, 9.703, 0.0], [0.0, 4.158, 0.0], [-3.921, 5.545, 1.96], [0.0, 5.545, 1.96], [-1.96, 6.931, 1.96], [1.96, 6.931, 1.96], [1.96, 2.772, 3.921], [-1.96, 2.772, 3.921], [0.0, 9.703, 3.921], [0.0, 4.158, 3.921], [-3.927, 5.534, 5.927], [-0.007, 5.539, 5.895], [-1.967, 6.917, 5.881], [1.95, 6.915, 5.871], [-0.008, 4.081, 7.805], [2.042, 2.84, 7.807], [1.903, 8.318, 7.81], [0.038, 9.855, 8.017], [-1.193, 6.131, 8.815], [-2.493, 7.716, 10.183], [1.953, 6.964, 9.816], [0.928, 4.686, 10.229], [-3.912, 5.515, 10.231], [-1.333, 4.958, 10.904], [-0.122, 7.12, 11.236], [-1.195, 9.411, 11.678], [-0.597, 2.528, 11.65], [-2.852, 4.085, 12.432], [-2.834, 6.539, 12.959], [1.413, 6.839, 13.212], [1.012, 4.379, 13.328], [-0.901, 7.972, 13.693], [-1.214, 3.278, 13.973], [-3.112, 3.811, 15.404], [2.189, 3.769, 15.454], [-0.159, 3.773, 15.954], [0.033, 0.941, 15.829], [-0.048, 6.546, 15.998], [-2.028, 7.938, 17.494], [-1.982, 2.351, 17.56], [-2.026, 5.187, 17.605], [2.005, 5.159, 17.412], [-0.035, 9.305, 19.048], [-0.029, 3.775, 19.03], [-0.045, 0.989, 19.09], [-0.042, 6.551, 19.045], [-1.99, 5.16, 20.612], [1.903, 5.139, 20.585], [-1.99, 2.382, 20.566], [-2.01, 7.934, 20.626], [0.002, 6.544, 22.094], [-0.054, 0.98, 22.1], [0.0, 9.314, 22.149], [-0.083, 3.74, 22.129]]}, "structure_relaxed_in_r2scan": {"lattice_angstrom": [[3.921, 5.545, 0.0], [-3.921, 5.545, 0.0], [-0.725, -2.507, 39.804]], "species": ["Pd", "Pd", "Pd", "Si", "Pb", "Pd", "Pd", "Si", "Pd", "Pd", "Si", "Pd", "Si", "Pd", "Pd", "Ge", "Si", "Si", "Ge", "Ge", "Si", "Ge", "Ge", "Si", "Si", "Si", "Ge", "Ge", "Si", "Si", "Ge", "Ge", "Si", "Si", "Ge", "Ge", "Si", "Si", "Ge", "Ge", "Si", "Si", "Ge", "Ge", "Si", "Si", "Ge", "Ge", "Si", "Si", "Ge", "Ge", "Ge", "Si", "Si", "Ge", "Pd", "Ge", "Ge", "Pd", "Pd", "Si", "Pd", "Si", "Pd", "Pd", "Ge", "Ge", "Pd", "Pd", "Si", "Pd", "Si", "Pd", "Pb", "Pb", "Pd", "Pd", "Pd", "Pd", "Pb", "Pb", "Pd", "Pd", "Pd", "Pd", "Pd", "Pd", "Pb", "Pb", "Pd", "Pd"], "cartesian_positions_angstrom": [[2.689, 4.886, -16.053], [-1.194, 2.098, -16.07], [-1.232, 7.61, -16.018], [0.795, 6.426, -15.409], [-2.477, 5.377, -15.045], [0.156, 4.225, -14.929], [0.815, 8.36, -14.062], [2.378, 3.459, -14.035], [0.282, 1.962, -13.4], [1.879, 5.817, -13.372], [2.092, 7.884, -12.031], [-0.599, 4.362, -12.009], [-2.384, 6.02, -12.136], [0.033, 9.819, -11.894], [-0.256, 7.077, -11.612], [1.622, 3.309, -11.548], [0.024, 11.034, -9.878], [-0.008, 5.406, -9.862], [1.968, 6.857, -9.793], [-1.942, 6.892, -9.568], [1.948, 8.274, -7.846], [0.046, 9.724, -7.847], [-0.031, 4.125, -7.828], [1.981, 2.852, -7.754], [-3.908, 5.548, -5.882], [-0.006, 5.538, -5.889], [-1.953, 6.938, -5.86], [1.959, 6.92, -5.878], [-1.96, 8.317, -3.921], [-1.96, 2.772, -3.921], [0.0, 9.703, -3.921], [0.0, 4.158, -3.921], [0.0, 0.0, -1.96], [0.0, 5.545, -1.96], [-1.96, 6.931, -1.96], [1.96, 6.931, -1.96], [-1.96, 8.317, 0.0], [-1.96, 2.772, 0.0], [0.0, 9.703, 0.0], [0.0, 4.158, 0.0], [-3.921, 5.545, 1.96], [0.0, 5.545, 1.96], [-1.96, 6.931, 1.96], [1.96, 6.931, 1.96], [1.96, 2.772, 3.921], [-1.96, 2.772, 3.921], [0.0, 9.703, 3.921], [0.0, 4.158, 3.921], [-3.915, 5.546, 5.908], [0.012, 5.544, 5.873], [-1.951, 6.911, 5.86], [1.962, 6.927, 5.87], [0.009, 4.084, 7.795], [2.053, 2.834, 7.805], [1.913, 8.333, 7.825], [0.041, 9.866, 7.999], [-1.177, 6.136, 8.761], [-2.486, 7.704, 10.173], [1.951, 6.964, 9.818], [0.903, 4.685, 10.22], [-3.92, 5.511, 10.224], [-1.361, 4.987, 10.892], [-0.132, 7.093, 11.234], [-1.237, 9.393, 11.674], [-0.569, 2.537, 11.654], [-2.881, 4.021, 12.365], [-2.842, 6.483, 12.911], [1.427, 6.83, 13.202], [1.015, 4.374, 13.341], [-0.922, 7.921, 13.682], [-1.221, 3.331, 13.941], [-3.127, 3.818, 15.351], [2.185, 3.759, 15.43], [-0.172, 3.825, 15.933], [0.031, 0.954, 15.851], [-0.05, 6.587, 16.016], [-2.031, 7.948, 17.478], [-1.979, 2.351, 17.544], [-2.049, 5.194, 17.615], [2.005, 5.154, 17.394], [-0.033, 9.316, 19.044], [-0.04, 3.789, 19.016], [-0.045, 1.011, 19.092], [-0.044, 6.572, 19.033], [-2.002, 5.181, 20.613], [1.918, 5.158, 20.546], [-1.989, 2.404, 20.56], [-2.023, 7.945, 20.618], [0.003, 6.545, 22.041], [-0.078, 0.988, 22.107], [-0.018, 9.31, 22.138], [-0.056, 3.766, 22.079]]}}, {"contact_face": "(110)", "contact_strains_percent": [-3.7, -3.7], "area_angstrom2": 65.2, "formula": "Ge42Pb9Pd42Si42", "electron_barrier_eV": 0.78, "hole_barrier_eV": 0.26, "interface_energy_J_per_m2": -0.43, "k_mesh": [4, 4, 1], "largest_force_eV_per_angstrom": 0.081, "relaxation_settled": true, "thickest_mixed_layer_angstrom": 6.7, "contact_atoms": 51, "contact_atoms_over_3.6_angstrom_from_the_semiconductors": 10, "structure_from_the_learned_potential": {"lattice_angstrom": [[3.921, 5.545, 0.0], [-7.841, 5.545, 0.0], [-3.68, 2.172, 39.568]], "species": ["Pd", "Pb", "Pb", "Pb", "Ge", "Ge", "Pd", "Pd", "Pd", "Pd", "Ge", "Pd", "Si", "Pd", "Si", "Pd", "Si", "Si", "Pd", "Pd", "Si", "Si", "Pd", "Pd", "Ge", "Ge", "Pd", "Ge", "Pd", "Ge", "Si", "Ge", "Si", "Si", "Ge", "Si", "Si", "Ge", "Ge", "Si", "Ge", "Si", "Si", "Si", "Ge", "Ge", "Ge", "Si", "Si", "Si", "Ge", "Ge", "Ge", "Si", "Si", "Si", "Ge", "Ge", "Ge", "Si", "Si", "Si", "Ge", "Ge", "Ge", "Si", "Si", "Si", "Ge", "Ge", "Ge", "Si", "Si", "Si", "Ge", "Ge", "Ge", "Si", "Si", "Si", "Ge", "Ge", "Ge", "Ge", "Ge", "Si", "Si", "Ge", "Ge", "Si", "Ge", "Ge", "Si", "Pd", "Pd", "Pd", "Pd", "Si", "Si", "Pd", "Pd", "Ge", "Si", "Pd", "Si", "Ge", "Pd", "Pd", "Pd", "Pd", "Ge", "Si", "Pd", "Pb", "Pd", "Pb", "Pb", "Pd", "Pd", "Pd", "Pd", "Pd", "Pd", "Pb", "Pb", "Pb", "Pd", "Pd", "Pd", "Pd", "Pd", "Pd", "Pd", "Pd", "Pd"], "cartesian_positions_angstrom": [[-1.614, 5.753, -18.227], [1.08, 6.622, -17.958], [2.097, 2.855, -17.75], [-4.221, 4.84, -17.495], [-2.412, 7.937, -17.395], [-0.887, 3.45, -17.746], [-3.494, 10.133, -17.441], [-0.696, 1.727, -16.027], [-5.918, 6.351, -15.829], [-0.621, 4.845, -15.677], [-1.745, 6.923, -15.026], [-3.869, 8.228, -15.245], [-3.965, 10.614, -15.174], [0.745, 7.715, -15.002], [1.546, 5.435, -14.802], [-3.49, 5.155, -14.364], [-1.114, 3.203, -14.118], [-5.096, 6.843, -13.664], [-6.18, 4.614, -13.533], [0.238, 1.414, -13.321], [-0.622, 8.487, -13.282], [1.62, 5.342, -12.466], [-2.87, 7.517, -12.531], [-2.384, 2.181, -12.266], [-2.646, 4.9, -11.984], [-3.978, 9.952, -11.809], [-0.234, 3.991, -11.832], [-5.899, 8.195, -11.754], [-4.714, 3.564, -11.059], [-1.906, 7.034, -9.963], [-0.019, 5.479, -9.957], [1.928, 6.947, -9.906], [-3.881, 5.552, -9.809], [-3.922, 11.125, -9.727], [-5.85, 6.901, -9.684], [-1.946, 8.322, -7.898], [-1.966, 2.755, -7.898], [-0.022, 4.164, -7.9], [-3.894, 4.16, -7.844], [1.956, 2.804, -7.803], [-3.906, 9.699, -7.812], [-3.91, 5.548, -5.88], [-7.84, 5.551, -5.87], [-0.005, 5.534, -5.908], [-1.951, 6.94, -5.903], [-5.876, 6.93, -5.868], [1.956, 6.933, -5.905], [-1.96, 8.317, -3.921], [-5.881, 8.317, -3.921], [-1.96, 2.772, -3.921], [-3.921, 4.158, -3.921], [-3.921, 9.703, -3.921], [0.0, 4.158, -3.921], [-3.921, 5.545, -1.96], [0.0, 0.0, -1.96], [0.0, 5.545, -1.96], [-1.96, 6.931, -1.96], [-5.881, 6.931, -1.96], [1.96, 6.931, -1.96], [-1.96, 8.317, 0.0], [-5.881, 8.317, 0.0], [-1.96, 2.772, 0.0], [-3.921, 4.158, 0.0], [-3.921, 9.703, 0.0], [0.0, 4.158, 0.0], [-3.921, 5.545, 1.96], [-7.841, 5.545, 1.96], [0.0, 5.545, 1.96], [-1.96, 6.931, 1.96], [-5.881, 6.931, 1.96], [1.96, 6.931, 1.96], [-1.96, 8.317, 3.921], [1.96, 2.772, 3.921], [-1.96, 2.772, 3.921], [-3.921, 4.158, 3.921], [-3.921, 9.703, 3.921], [0.0, 4.158, 3.921], [-3.932, 5.625, 5.901], [-7.842, 5.539, 5.827], [0.019, 5.584, 5.806], [-1.922, 6.948, 5.873], [-5.911, 6.97, 5.913], [1.969, 6.916, 5.948], [-3.869, 9.581, 7.687], [0.095, 4.408, 7.865], [-1.834, 8.328, 7.833], [1.901, 2.829, 7.905], [-4.129, 4.542, 8.032], [1.822, 6.847, 8.607], [-1.996, 3.688, 8.813], [0.137, 0.291, 9.317], [-1.264, 7.19, 9.877], [-5.102, 5.757, 10.027], [1.251, 2.41, 10.14], [0.534, 5.381, 10.322], [-3.855, 7.726, 10.535], [-2.58, 5.23, 10.719], [-0.98, 3.503, 11.046], [2.607, 4.124, 11.299], [-1.005, 1.111, 11.403], [-2.875, 10.148, 11.472], [-0.57, 8.894, 11.547], [-2.681, 7.028, 12.467], [-4.47, 5.484, 12.782], [0.919, 6.381, 12.7], [-6.74, 6.722, 12.849], [0.677, 3.928, 12.797], [-2.308, 3.205, 12.966], [-4.676, 8.295, 13.299], [-0.849, 7.632, 13.722], [-4.685, 6.409, 15.076], [2.006, 4.025, 14.979], [1.206, 6.24, 15.066], [-1.423, 5.08, 15.064], [-3.945, 4.086, 15.387], [-2.766, 8.891, 15.446], [-0.076, 1.539, 15.336], [0.534, 3.822, 16.833], [-0.744, 7.296, 16.867], [-6.024, 5.674, 16.97], [-2.04, 2.783, 16.916], [-3.286, 6.45, 17.059], [3.126, 4.824, 16.932], [-3.99, 4.087, 18.472], [-5.343, 8.028, 18.471], [1.2, 6.089, 18.542], [-1.37, 4.994, 18.516], [-2.757, 8.853, 18.425], [-0.102, 1.574, 18.516], [-2.019, 2.745, 20.203], [-3.294, 6.448, 19.91], [3.193, 4.907, 20.181], [-0.805, 7.402, 19.908], [-6.006, 5.591, 19.847], [0.505, 3.816, 20.143]]}, "structure_relaxed_in_r2scan": {"lattice_angstrom": [[3.921, 5.545, 0.0], [-7.841, 5.545, 0.0], [-3.731, 2.184, 39.56]], "species": ["Pd", "Pb", "Pb", "Pb", "Ge", "Ge", "Pd", "Pd", "Pd", "Pd", "Ge", "Pd", "Si", "Pd", "Si", "Pd", "Si", "Si", "Pd", "Pd", "Si", "Si", "Pd", "Pd", "Ge", "Ge", "Pd", "Ge", "Pd", "Ge", "Si", "Ge", "Si", "Si", "Ge", "Si", "Si", "Ge", "Ge", "Si", "Ge", "Si", "Si", "Si", "Ge", "Ge", "Ge", "Si", "Si", "Si", "Ge", "Ge", "Ge", "Si", "Si", "Si", "Ge", "Ge", "Ge", "Si", "Si", "Si", "Ge", "Ge", "Ge", "Si", "Si", "Si", "Ge", "Ge", "Ge", "Si", "Si", "Si", "Ge", "Ge", "Ge", "Si", "Si", "Si", "Ge", "Ge", "Ge", "Ge", "Ge", "Si", "Si", "Ge", "Ge", "Si", "Ge", "Ge", "Si", "Pd", "Pd", "Pd", "Pd", "Si", "Si", "Pd", "Pd", "Ge", "Si", "Pd", "Si", "Ge", "Pd", "Pd", "Pd", "Pd", "Ge", "Si", "Pd", "Pb", "Pd", "Pb", "Pb", "Pd", "Pd", "Pd", "Pd", "Pd", "Pd", "Pb", "Pb", "Pb", "Pd", "Pd", "Pd", "Pd", "Pd", "Pd", "Pd", "Pd", "Pd"], "cartesian_positions_angstrom": [[-1.516, 5.75, -18.241], [1.152, 6.632, -17.993], [2.142, 2.821, -17.816], [-4.166, 4.892, -17.508], [-2.339, 7.881, -17.331], [-0.805, 3.45, -17.733], [-3.483, 10.057, -17.414], [-0.718, 1.719, -15.994], [-5.93, 6.364, -15.859], [-0.744, 4.815, -15.657], [-1.754, 6.922, -14.925], [-3.858, 8.238, -15.228], [-4.027, 10.634, -15.172], [0.709, 7.76, -15.023], [1.417, 5.442, -14.847], [-3.49, 5.119, -14.318], [-1.144, 3.193, -14.093], [-5.079, 6.845, -13.695], [-6.181, 4.656, -13.554], [0.308, 1.482, -13.309], [-0.636, 8.512, -13.249], [1.596, 5.385, -12.494], [-2.884, 7.571, -12.474], [-2.377, 2.213, -12.253], [-2.644, 4.933, -11.949], [-3.988, 10.006, -11.828], [-0.183, 3.971, -11.804], [-5.843, 8.184, -11.738], [-4.73, 3.558, -11.004], [-1.927, 7.003, -9.969], [-0.0, 5.484, -9.935], [1.923, 6.944, -9.878], [-3.881, 5.525, -9.773], [-3.928, 11.127, -9.711], [-5.849, 6.887, -9.667], [-1.962, 8.316, -7.889], [-1.973, 2.757, -7.876], [-0.032, 4.161, -7.892], [-3.912, 4.145, -7.802], [1.949, 2.802, -7.791], [-3.917, 9.697, -7.808], [-3.922, 5.554, -5.867], [-7.843, 5.545, -5.868], [-0.009, 5.529, -5.905], [-1.957, 6.931, -5.903], [-5.886, 6.933, -5.862], [1.954, 6.922, -5.901], [-1.96, 8.317, -3.921], [-5.881, 8.317, -3.921], [-1.96, 2.772, -3.921], [-3.921, 4.158, -3.921], [-3.921, 9.703, -3.921], [0.0, 4.158, -3.921], [-3.921, 5.545, -1.96], [0.0, 0.0, -1.96], [0.0, 5.545, -1.96], [-1.96, 6.931, -1.96], [-5.881, 6.931, -1.96], [1.96, 6.931, -1.96], [-1.96, 8.317, 0.0], [-5.881, 8.317, 0.0], [-1.96, 2.772, 0.0], [-3.921, 4.158, 0.0], [-3.921, 9.703, 0.0], [0.0, 4.158, 0.0], [-3.921, 5.545, 1.96], [-7.841, 5.545, 1.96], [0.0, 5.545, 1.96], [-1.96, 6.931, 1.96], [-5.881, 6.931, 1.96], [1.96, 6.931, 1.96], [-1.96, 8.317, 3.921], [1.96, 2.772, 3.921], [-1.96, 2.772, 3.921], [-3.921, 4.158, 3.921], [-3.921, 9.703, 3.921], [0.0, 4.158, 3.921], [-3.93, 5.614, 5.885], [-7.83, 5.528, 5.808], [0.011, 5.566, 5.805], [-1.926, 6.943, 5.866], [-5.907, 6.958, 5.897], [1.971, 6.879, 5.913], [-3.878, 9.567, 7.661], [0.057, 4.393, 7.873], [-1.839, 8.297, 7.842], [1.885, 2.84, 7.852], [-4.171, 4.536, 8.026], [1.785, 6.886, 8.541], [-2.042, 3.714, 8.869], [0.117, 0.277, 9.301], [-1.26, 7.202, 9.915], [-5.08, 5.786, 10.015], [1.305, 2.378, 10.1], [0.608, 5.406, 10.271], [-3.817, 7.734, 10.566], [-2.582, 5.242, 10.767], [-0.934, 3.547, 11.062], [2.602, 4.112, 11.279], [-0.984, 1.141, 11.385], [-2.89, 10.183, 11.443], [-0.622, 8.903, 11.6], [-2.666, 7.028, 12.513], [-4.507, 5.533, 12.753], [0.963, 6.417, 12.693], [-6.768, 6.761, 12.871], [0.701, 4.016, 12.813], [-2.287, 3.202, 12.969], [-4.667, 8.345, 13.308], [-0.815, 7.604, 13.764], [-4.704, 6.439, 15.04], [2.003, 3.992, 14.993], [1.208, 6.188, 15.068], [-1.414, 5.048, 15.092], [-3.953, 4.12, 15.362], [-2.756, 8.841, 15.51], [-0.099, 1.542, 15.357], [0.531, 3.813, 16.844], [-0.741, 7.29, 16.851], [-6.017, 5.67, 16.943], [-2.05, 2.785, 16.886], [-3.297, 6.435, 17.041], [3.128, 4.83, 16.926], [-3.975, 4.066, 18.468], [-5.346, 8.021, 18.431], [1.203, 6.104, 18.534], [-1.362, 4.992, 18.527], [-2.765, 8.876, 18.454], [-0.108, 1.58, 18.519], [-2.01, 2.732, 20.231], [-3.303, 6.444, 19.89], [3.184, 4.943, 20.219], [-0.813, 7.408, 19.922], [-5.995, 5.614, 19.855], [0.534, 3.844, 20.165]]}}], "notes_on_the_results": {"notes": ["in all of its cells the two crystals have mixed, so the interface isn't abrupt: the barrier there is that of the mixed layer found, and not of the contact's own crystal and face, and the interface energy includes the heat of that reaction, as far as this thin cell and short search let it go", "the search could add or remove atoms at the chemical potentials given, as if from a reservoir, and the interface energy includes what that gained; had the two crystals been their only source, with pure elements left over, the same cells would give −0.14 J/m², or less if those elements reacted in turn"]}, "run_times": ["structure search with the learned potential PET-MAD, 3 runs (92 to 135 atoms): 432 to 959 s each on 16 vCPUs (AMD EPYC).", "r²SCAN relaxation in our DFT code, 2 runs (92 to 135 atoms): 59 to 173 s each on 16 vCPUs (AMD EPYC).", "r²SCAN single point in our DFT code (92 atoms): 221 s on 16 vCPUs (AMD EPYC).", "r²SCAN single point in our DFT code (135 atoms): 180 s on 16 vCPUs (AMD EPYC)."]}